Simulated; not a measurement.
{"what": "The passage of one Cs atom through monolayer 1H-MoS₂ with two S vacancies, one in each face and as close as they can be.", "series": ["Metals through monolayer 1H-MoS₂ with two S vacancies, one in each face and as close as they can be (the metal changes)", "Cs through openings in monolayer 1H-MoS₂ (the opening changes)", "Cs through sheets with two chalcogen vacancies, one in each face and as close as they can be (the sheet changes)"], "method": "Plane-wave PAW DFT in our DFT code, with a smooth cutoff about 450 eV, Gaussian smearing of 0.01 eV, a dipole correction and a search for lower electronic states at each minimum and top. Structures, and every value that names no other method, are from r²SCAN+rVV10 on Γ alone, at its own lattice constant. The values of HSE06+rVV10, rev-vdW-DF2, RPBE are single points at those structures, and not their own minima or saddles. HSE06's rVV10 has our DFT code's own fitted damping. RPBE has no dispersion. Each value under energies includes the change that r²SCAN+rVV10 gave on a Γ-centred 3×3 k-mesh. The periodic cell is neutral, with one guest, and the sheet free-standing, with no substrate, metal film or field. Energies are static, with no zero-point or thermal terms, and with collinear spin and no spin–orbit coupling.", "search": "The learned potential PET-MAD-S 1.6 proposed the structures: it dropped the atom on up to ten spots of each face (or of one, where they're alike) and put it at 16 random places in the sheet, all within 2.4 Å of the defect's middle, and relaxed 7 ways through, of which 2 had their minima relaxed in DFT. The minima and tops given here were then relaxed in r²SCAN+rVV10, with every atom free and the cell fixed, the tops by a climbing elastic band. The atom was also dropped into the widest channel in r²SCAN+rVV10 itself. The path is the lowest over all those hops, which may be joined through copies by symmetry. Hops that looked far lower than the highest weren't climbed. No path was tried on which the atom stays behind in place of one of the sheet's, so a lower route may exist.", "lab_check": "The barriers are unchecked, as we found no measured one for a metal's passage through a known opening. Against related measurements, mostly on supported sheets or bulk crystals, r²SCAN+rVV10 missed two of our marks. Taking a top under the free atom's energy plus 0.3 eV as passable, it gave 4 of 5 reported outcomes (3 of them inferred with DFT's help), but not the only one that was blocked, Au at bilayer silica. For K on graphene it gave a binding 46% (0.46 eV) stronger, and a height just over 7% lower, than those on graphite, against marks of 25% and 7%. It met our marks on 6 bond lengths in graphene's holes (1.2% off on average; 4 are EXAFS fits of N-doped carbon powders) and on adatoms' sites and magnetism (5 of 6 right, but not Co's site).", "known_errors": "The search can miss a lower path or minimum. A second one, with other random starts and twice the effort, moved 5 of 58 random cases' barriers by over 0.1 eV: one down by 0.4 eV (53%), and four up by 8 to 14%. Another learned potential led DFT to a barrier over 0.1 eV lower in 2 of 27 (by 4 to 5%), and to such a deeper minimum in 1 of 28 (by 7% of its binding). Cells about twice as large moved 10 barriers by 0.05 eV on average (1.5% of their mean, but 45% of the smallest), and their binding energies by up to 7%, though the cases that depend most on the k-mesh weren't among them. In 4 cases VASP, on the same structures, differed by up to 0.02 eV in the barrier (at most 8%) and up to 0.13 eV in the binding energy (29% of that one).", "definitions": "A minimum counts if the guest has pulled none of the sheet's atoms from its place and lies within 3.2 Å of the defect's axis, or else only where no other was found. A landing is the lowest such one that an atom dropped from that side relaxed into, which can lie within the sheet, or at which the proposed paths stopped at over 2.1 Å from the middle on that side, if the way from there has the same top. A barrier is the path's top over that landing, so it leaves out the energy to get away again afterwards. The binding energy is the free atom's and the empty sheet's, less that of the deepest minimum that counts, which needn't lie on the path. A height is over the sheet's middle plane, as that lies about the atom. The solid metal is bcc Cs.", "empty_sheet": {"cell": "Mo27S52", "unstrained_lattice_constant_A": 3.172, "faces_are_alike": true, "widest_straight_channel_radius_to_the_nuclei_A": 1.73, "cell_moment_muB": {"r²SCAN+rVV10": 0.0, "HSE06+rVV10": 0.0, "rev-vdW-DF2": 0.0, "RPBE": 0.0}, "highest_filled_and_lowest_empty_level_from_the_upper_vacuum_eV": {"r²SCAN+rVV10": [-6.07, -4.88], "HSE06+rVV10": [-6.38, -4.7]}, "about": "This is the lowest form that was found from starts near the plain cut. One whose atoms have hopped to other sites could be lower.", "largest_move_as_the_opening_relaxed_A": 0.18}, "free_atom_moment_muB": {"r²SCAN+rVV10": 1.0, "HSE06+rVV10": 1.0, "rev-vdW-DF2": 1.0, "RPBE": 1.0}, "outcome": "In r²SCAN+rVV10 the cell's moment is 1 μB at the upper landing and 3 at the top, so the barrier assumes that the spin changes freely on the way.", "energies": {"barrier_from_above_eV": {"r²SCAN+rVV10": 8.68, "HSE06+rVV10": 7.57, "rev-vdW-DF2": 8.78, "RPBE": 9.4}, "binding_energy_eV": {"r²SCAN+rVV10": 3.26, "HSE06+rVV10": 3.34, "rev-vdW-DF2": 2.87, "RPBE": 2.36}, "top_over_the_free_atom_eV": {"r²SCAN+rVV10": 5.42, "HSE06+rVV10": 4.23, "rev-vdW-DF2": 5.91, "RPBE": 7.04}, "deepest_minimum_over_the_solid_metal_eV": {"r²SCAN+rVV10": -2.48}, "top_over_the_solid_metal_eV": {"r²SCAN+rVV10": 6.2}, "deepest_minimum_over_an_adatom_on_the_perfect_sheet_eV": {"r²SCAN+rVV10": -1.08, "HSE06+rVV10": -1.16, "rev-vdW-DF2": -1.03, "RPBE": -0.98}, "top_over_an_adatom_on_the_perfect_sheet_eV": {"r²SCAN+rVV10": 7.6, "HSE06+rVV10": 6.41, "rev-vdW-DF2": 7.75, "RPBE": 8.42}}, "agreement": {"barrier_from_above": "The 4 functionals span 1.83 eV (21% of r²SCAN+rVV10's value), and agree on the sign.", "binding_energy": "The 4 functionals span 0.98 eV (30% of r²SCAN+rVV10's value), and agree on the sign.", "top_over_the_free_atom": "The 4 functionals span 2.81 eV (52% of r²SCAN+rVV10's value), and agree on the sign."}, "rates": {"about": "log₁₀ of the passages a second of an atom at the upper landing, by Arrhenius's law with an assumed, and not calculated, attempt frequency of 10¹³ per second. It leaves out getting away on the far side, and the atom's leaving by easier ways.", "at_100_C": {"r²SCAN+rVV10": -104.2, "HSE06+rVV10": -89.2, "rev-vdW-DF2": -105.6, "RPBE": -114.0, "spread_in_decades": 24.7}, "at_400_C": {"r²SCAN+rVV10": -52.0, "HSE06+rVV10": -43.7, "rev-vdW-DF2": -52.7, "RPBE": -57.4, "spread_in_decades": 13.7}}, "landing_from_above": {"height_A": 3.72, "nearest_neighbours_A": {"S": [3.72, 3.72, 3.74, 3.74, 3.77, 3.77], "Mo": [4.07, 4.09, 4.09]}, "guest_hirshfeld_moment_muB": 0.0, "guest_bader_charge_e": 0.88, "largest_move_of_a_sheet_atom_A": 0.09, "cell_moment_muB": {"r²SCAN+rVV10": 1.0, "HSE06+rVV10": 1.0, "rev-vdW-DF2": 1.0, "RPBE": 1.0}, "highest_filled_and_lowest_empty_level_from_the_upper_vacuum_eV": {"r²SCAN+rVV10": [-4.37, -3.77], "HSE06+rVV10": [-4.79, -3.59]}}, "top_of_the_path": {"height_A": 0.0, "nearest_neighbours_A": {"Mo": [2.61, 2.61, 2.78, 3.6, 3.6, 4.15], "S": [3.32, 3.32, 3.32, 3.32]}, "guest_hirshfeld_moment_muB": 0.26, "guest_bader_charge_e": 0.5, "sheet_bonds_made": ["Mo–S from 4.14 to 2.52 Å", "Mo–S from 4.14 to 2.52 Å"], "largest_move_of_a_sheet_atom_A": 1.61, "cell_moment_muB": {"r²SCAN+rVV10": 3.0, "HSE06+rVV10": 3.0, "rev-vdW-DF2": 3.0, "RPBE": 3.0}, "highest_filled_and_lowest_empty_level_from_the_upper_vacuum_eV": {"r²SCAN+rVV10": [-5.25, -4.88], "HSE06+rVV10": [-5.49, -4.78]}, "energy_of_bending_the_sheet_alone_eV": 5.91}, "path": {"about": "From above to below, in r²SCAN+rVV10, without the finer mesh. Energies count from the landing from above, and the images' include the smearing's entropy.", "steps": [{"minimum_eV": 0.0, "height_A": 3.72, "nearest_neighbours_A": {"S": [3.72, 3.72, 3.74, 3.74, 3.77, 3.77], "Mo": [4.07, 4.09, 4.09]}}, {"hop": "climbed", "top_eV": 8.65, "images_height_A": [3.72, 3.4, 2.73, 1.47, 0.0, -1.28, -2.75, -3.31, -3.72], "images_eV": [0.0, 1.96, 4.51, 7.19, 8.65, 7.47, 4.46, 2.63, 0.0], "images_cell_moment_muB": [1.0, 1.0, 1.0, 1.0, 3.0, 1.0, 1.0, 1.0, 1.0]}, {"minimum_eV": 0.0, "height_A": -3.72, "nearest_neighbours_A": {"S": [3.72, 3.72, 3.74, 3.74, 3.77, 3.77], "Mo": [4.07, 4.09, 4.09]}}], "crosses_this_far_from_the_axis_A": 0.5}, "structures": {"about": "Cartesian positions in Å, from r²SCAN+rVV10, of the guest and of 24 of the sheet's atoms about its way.", "cell": [[14.276, 8.242, 0.0], [-14.276, 8.242, 0.0], [0.0, 0.0, 17.0]], "empty": ["Mo 3.12 -1.80 0.00", "Mo 1.43 0.82 0.00", "S 3.05 0.02 1.55", "S 3.05 0.02 -1.55", "Mo 4.71 0.92 0.00", "Mo -1.43 0.82 0.00", "Mo -3.15 3.62 0.00", "S -1.54 2.63 1.55", "S -1.54 2.63 -1.55", "Mo 0.00 3.60 0.00", "S 1.54 2.63 1.55", "S 1.54 2.63 -1.55", "Mo 3.15 3.62 0.00", "Mo -1.56 -4.54 0.00", "Mo -3.12 -1.80 0.00", "S -1.51 -2.65 1.55", "S -1.51 -2.65 -1.55", "Mo 1.56 -4.54 0.00", "Mo 0.00 -1.65 0.00", "S 1.51 -2.65 1.55", "S 1.51 -2.65 -1.55", "Mo -4.71 0.92 0.00", "S -3.05 0.02 1.55", "S -3.05 0.02 -1.55"], "landing_from_above": ["Cs 0.00 0.03 3.71", "Mo 3.15 -1.80 0.00", "Mo 1.50 0.77 -0.02", "S 3.09 0.01 1.56", "S 3.11 0.00 -1.57", "Mo 4.74 0.92 0.00", "Mo -1.50 0.77 -0.02", "Mo -3.16 3.62 0.00", "S -1.54 2.62 1.53", "S -1.55 2.63 -1.55", "Mo 0.00 3.60 -0.01", "S 1.54 2.62 1.53", "S 1.55 2.63 -1.55", "Mo 3.16 3.62 0.00", "Mo -1.56 -4.53 0.00", "Mo -3.15 -1.80 0.00", "S -1.52 -2.62 1.55", "S -1.52 -2.63 -1.56", "Mo 1.56 -4.53 0.00", "Mo 0.00 -1.60 -0.02", "S 1.52 -2.62 1.55", "S 1.52 -2.63 -1.56", "Mo -4.74 0.92 0.00", "S -3.09 0.01 1.56", "S -3.11 0.00 -1.57"], "top_of_the_path": ["Cs 0.42 0.24 0.00", "Mo 3.24 -1.98 0.00", "Mo 2.82 1.63 0.00", "S 3.32 -0.14 1.57", "S 3.32 -0.14 -1.57", "Mo 5.06 0.63 0.00", "Mo -2.04 1.12 0.00", "Mo -3.19 3.73 0.00", "S -1.63 2.87 1.60", "S -1.63 2.87 -1.60", "Mo -0.09 3.80 0.00", "S 1.54 2.95 1.57", "S 1.54 2.95 -1.57", "Mo 3.08 4.07 0.00", "Mo -1.72 -4.60 0.00", "Mo -3.18 -1.84 0.00", "S -1.68 -2.81 1.63", "S -1.68 -2.81 -1.63", "Mo 1.64 -4.63 0.00", "Mo -0.05 -2.33 0.00", "S 1.67 -2.84 1.60", "S 1.67 -2.84 -1.60", "Mo -4.84 0.81 0.00", "S -3.27 -0.05 1.63", "S -3.27 -0.05 -1.63"]}, "run_times": ["relaxation with r²SCAN+rVV10 in our DFT code (3 atoms): 6 s on 8 vCPUs (AMD EPYC).", "starting structures, relaxed by the learned potential PET-MAD-S 1.6 (79 atoms): 47 s on 4 vCPUs (AMD EPYC).", "r²SCAN+rVV10 relaxations in our DFT code, with searches for lower electronic states, 18 runs (79 to 80 atoms): 88 to 215 s each on 16 vCPUs (AMD EPYC).", "a search for resting places and paths, by the learned potential PET-MAD-S 1.6 (80 atoms): 909 s on 8 vCPUs (Intel Xeon).", "r²SCAN+rVV10 climbing elastic band in our DFT code, with a search for lower electronic states at its top, 2 runs (80 atoms): 1,664 to 2,248 s each on 16 vCPUs (AMD EPYC).", "single points in our DFT code, with searches for lower electronic states, by r²SCAN+rVV10, rev-vdW-DF2, RPBE, 4 runs (1 to 80 atoms): 65 to 681 s each on 16 vCPUs (AMD EPYC).", "HSE06+rVV10 single point in our DFT code, started from r²SCAN+rVV10's, with searches for lower electronic states, 3 runs (1 to 80 atoms): 26 to 52 s each on one H200.", "single points in our DFT code, with searches for lower electronic states, by r²SCAN+rVV10 (79 atoms): 164 s on 16 vCPUs (AMD EPYC).", "HSE06+rVV10 single point in our DFT code, started from r²SCAN+rVV10's, with searches for lower electronic states (79 atoms): 34 s on one H100.", "r²SCAN+rVV10 relaxation of the solid metal in our DFT code (1 atoms): 25 s on 8 vCPUs (Intel Xeon)."]}